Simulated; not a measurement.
{"material": "Cu(111) on ZrC(001) (rock salt structure)", "family": "metal films on conducting carbides and nitrides", "design": {"metal": "Cu(111)", "substrate": "ZrC(001)"}, "interface": "Cu(111) on ZrC(001) (rock salt structure)", "metal_structure": "fcc", "model": "A clean film on a clean face, at 0 K. It is strained to a common cell with at least six of its atoms to a layer, and never to a smaller one or a multiple of that, even where the two lattices match, so it usually meets the face at many different sites. The work of adhesion is the work to part them, or twice the metal's surface energy if that is less. The contact angle follows from it by the Young–Dupré equation.", "method": "r²SCAN+rVV10 with PAW at 450 eV, in the DFT code. The learned potential PET-MAD searched for the face's reconstruction and the film's placing, and DFT relaxed the lowest that it found, with the ceramic's lower half held and the film's outer layers rigid. There is no dipole correction. Each material's crystal and surface energy, and an insulator's band edges, were calculated once beforehand, and aren't among this design's timed runs.", "check_against_measurements": {"summary": "The work of adhesion was compared with published wetting, mostly read at second hand (Samsonov 1980, Xiao 1996, Nicholas 1998, Frage 2002, and others). Nearly all is of liquid drops, whose works were divided by 0.78, the median ratio of the liquids' measured tensions to the calculated surface energies. Only six pairs on these crystals were scored, too few for a verdict. Changes between Ag, Cu, Co and Ni on TiN were 0.89 J/m² off, against 1.68 for predicting none. The one change of substrate was 2.7 J/m² off, against a single doubtful angle for Co on ZrN, so the least change is supported only for a change of metal. On TiN and TiC, Ag, Cu, Co and Sn came out 0.5 to 1.2 J/m² too high. Pairs that reacted in the laboratory or were disputed were left out, though some are allowed here, such as Co on TiC. The angle was not scored, and the height is unchecked. Those six are all on the rock salt structure. Two that were found later, Cu on Mo₂C and Ag on Ti₂SnC, were missed by 0.1 and 0.2 J/m². The second was calculated to wet fully, so its value is just twice silver's surface energy. The other structures are unchecked, as are films of Sb, Bi and compounds.", "properties": {"work of adhesion": {"bar": "missed, with an error in a change of 1.30 J/m² where at most 0.45 was allowed, on 4 independent changes where 8 were needed", "least_change_taken_as_resolved": "1.5 J/m²"}}}, "work_of_adhesion_J_per_m2": 2.39, "work_to_part_J_per_m2": 2.39, "work_to_part_before_sides_relax_J_per_m2": 2.78, "work_to_part_by_PET_MAD_J_per_m2": 1.95, "contact_angle_degrees": 73, "metal_surface_energy_J_per_m2": 1.85, "ceramic_surface_energy_mean_of_both_faces_J_per_m2": 2.0, "first_layer_above_highest_ceramic_atom_angstrom": 2.1, "first_layer_to_nearest_ceramic_atom": {"Cu–Zr": {"least_angstrom": 2.63, "mean_angstrom": 2.74}, "Cu–C": {"least_angstrom": 2.06, "mean_angstrom": 2.55}}, "area_angstrom2": 66.4, "film_principal_strains": [0.0385, -0.0302], "angle_as_laid_between_film_shortest_in_plane_bond_and_face_shortest_repeat_degrees": 0.0, "k_mesh": [4, 3, 1], "structure_relaxed_by_PET_MAD": {"cell_angstrom": [[3.326, 6.651, 0.0], [-6.651, 6.651, 0.0], [0.0, 0.0, 26.49]], "elements": ["Zr", "Zr", "Zr", "Zr", "Zr", "Zr", "C", "C", "C", "C", "C", "C", "Zr", "Zr", "Zr", "Zr", "Zr", "Zr", "C", "C", "C", "C", "C", "C", "Zr", "Zr", "Zr", "Zr", "Zr", "Zr", "C", "C", "C", "C", "C", "C", "Zr", "Zr", "Zr", "Zr", "Zr", "Zr", "C", "C", "C", "C", "C", "C", "Cu", "Cu", "Cu", "Cu", "Cu", "Cu", "Cu", "Cu", "Cu", "Cu", "Cu", "Cu", "Cu", "Cu", "Cu", "Cu", "Cu", "Cu", "Cu", "Cu", "Cu", "Cu", "Cu", "Cu", "Cu", "Cu", "Cu", "Cu", "Cu", "Cu", "Cu", "Cu", "Cu", "Cu", "Cu", "Cu", "Cu", "Cu", "Cu", "Cu", "Cu", "Cu", "Cu", "Cu", "Cu", "Cu", "Cu", "Cu"], "positions_angstrom": [[-1.663, 4.988, 5.564], [-1.663, 8.314, 5.564], [-4.988, 4.988, 5.564], [-4.988, 8.314, 5.564], [1.663, 4.988, 5.564], [-1.663, 1.663, 5.564], [0.0, 9.976, 5.5], [-3.325, 6.65, 5.5], [-3.325, 9.976, 5.5], [-3.325, 13.301, 5.5], [0.0, 3.324, 5.5], [0.0, 6.65, 5.5], [-3.326, 3.326, 7.834], [-3.326, 6.651, 7.834], [-3.326, 9.977, 7.834], [0.0, 0.0, 7.834], [-0.0, 3.326, 7.834], [-0.0, 6.651, 7.834], [-1.663, 4.988, 7.834], [-1.663, 8.314, 7.834], [-4.988, 4.988, 7.834], [-4.988, 8.314, 7.834], [1.663, 4.988, 7.834], [-1.663, 1.663, 7.834], [-1.66, 4.998, 10.154], [-1.656, 8.308, 10.159], [-4.986, 4.995, 10.172], [-4.988, 8.307, 10.164], [1.667, 5.0, 10.166], [-1.66, 1.66, 10.17], [-3.322, 3.327, 10.188], [-3.309, 6.65, 10.227], [-3.317, 9.962, 10.174], [0.004, 0.0, 10.209], [-0.004, 3.335, 10.171], [-0.014, 6.646, 10.225], [0.006, 9.979, 12.417], [-3.33, 6.655, 12.481], [-3.328, 9.97, 12.39], [-3.325, 13.305, 12.48], [0.013, 3.329, 12.387], [0.008, 6.658, 12.487], [-1.658, 4.992, 12.747], [-1.649, 8.316, 12.701], [-5.0, 4.975, 12.517], [-5.006, 8.329, 12.552], [1.685, 4.973, 12.516], [-1.649, 1.686, 12.51], [-6.167, 17.811, 14.796], [-4.781, 15.41, 14.524], [-3.379, 13.284, 15.137], [-8.64, 17.873, 14.522], [-7.304, 15.48, 14.758], [-5.84, 13.31, 15.062], [-4.643, 11.228, 14.514], [-9.691, 15.499, 14.844], [-5.05, 19.984, 14.833], [-3.8, 17.83, 14.741], [-2.148, 15.395, 14.558], [-7.567, 19.973, 15.04], [-6.304, 19.18, 16.926], [-4.963, 16.963, 16.825], [-3.608, 14.845, 16.878], [-8.789, 19.162, 16.984], [-7.482, 16.989, 16.77], [-6.092, 14.823, 16.894], [-4.671, 12.506, 16.987], [-9.97, 17.041, 16.719], [-8.57, 14.77, 16.92], [-7.177, 12.532, 16.918], [-2.473, 16.989, 16.693], [-7.76, 21.49, 16.905], [-6.514, 20.646, 18.934], [-5.129, 18.428, 18.934], [-3.743, 16.212, 18.934], [-2.357, 13.994, 18.934], [-7.623, 18.428, 18.934], [-6.237, 16.212, 18.934], [-4.852, 13.994, 18.934], [-3.466, 11.778, 18.934], [-8.731, 16.212, 18.934], [-7.346, 13.994, 18.934], [-5.96, 11.778, 18.934], [-4.574, 9.56, 18.934], [-6.33, 17.69, 20.99], [-4.944, 15.472, 20.99], [-3.558, 13.256, 20.99], [-8.824, 17.69, 20.99], [-7.438, 15.472, 20.99], [-6.052, 13.256, 20.99], [-4.667, 11.038, 20.99], [-9.932, 15.472, 20.99], [-5.221, 19.907, 20.99], [-3.835, 17.69, 20.99], [-2.45, 15.472, 20.99], [-7.715, 19.907, 20.99]]}, "structure_relaxed_by_DFT": {"cell_angstrom": [[3.326, 6.651, 0.0], [-6.651, 6.651, 0.0], [0.0, 0.0, 26.49]], "elements": ["Zr", "Zr", "Zr", "Zr", "Zr", "Zr", "C", "C", "C", "C", "C", "C", "Zr", "Zr", "Zr", "Zr", "Zr", "Zr", "C", "C", "C", "C", "C", "C", "Zr", "Zr", "Zr", "Zr", "Zr", "Zr", "C", "C", "C", "C", "C", "C", "Zr", "Zr", "Zr", "Zr", "Zr", "Zr", "C", "C", "C", "C", "C", "C", "Cu", "Cu", "Cu", "Cu", "Cu", "Cu", "Cu", "Cu", "Cu", "Cu", "Cu", "Cu", "Cu", "Cu", "Cu", "Cu", "Cu", "Cu", "Cu", "Cu", "Cu", "Cu", "Cu", "Cu", "Cu", "Cu", "Cu", "Cu", "Cu", "Cu", "Cu", "Cu", "Cu", "Cu", "Cu", "Cu", "Cu", "Cu", "Cu", "Cu", "Cu", "Cu", "Cu", "Cu", "Cu", "Cu", "Cu", "Cu"], "positions_angstrom": [[-1.663, 4.988, 5.564], [-1.663, 8.314, 5.564], [-4.988, 4.988, 5.564], [-4.988, 8.314, 5.564], [1.663, 4.988, 5.564], [-1.663, 1.663, 5.564], [0.0, 9.976, 5.5], [-3.325, 6.65, 5.5], [-3.325, 9.976, 5.5], [-3.325, 13.301, 5.5], [0.0, 3.324, 5.5], [0.0, 6.65, 5.5], [-3.326, 3.326, 7.834], [-3.326, 6.651, 7.834], [-3.326, 9.977, 7.834], [0.0, 0.0, 7.834], [0.0, 3.326, 7.834], [0.0, 6.651, 7.834], [-1.663, 4.988, 7.834], [-1.663, 8.314, 7.834], [-4.988, 4.988, 7.834], [-4.988, 8.314, 7.834], [1.663, 4.988, 7.834], [-1.663, 1.663, 7.834], [-1.662, 4.998, 10.149], [-1.664, 8.305, 10.147], [-4.989, 4.989, 10.167], [-4.989, 8.306, 10.158], [1.662, 4.995, 10.161], [-1.663, 1.662, 10.166], [-3.327, 3.325, 10.179], [-3.322, 6.652, 10.206], [-3.322, 9.968, 10.169], [0.0, 0.0, 10.197], [-0.004, 3.331, 10.165], [-0.006, 6.652, 10.205], [0.004, 9.978, 12.414], [-3.328, 6.647, 12.479], [-3.337, 9.964, 12.397], [-3.327, 13.304, 12.481], [0.008, 3.333, 12.392], [-0.0, 6.657, 12.482], [-1.662, 4.987, 12.662], [-1.658, 8.312, 12.669], [-5.001, 4.97, 12.52], [-5.004, 8.326, 12.539], [1.675, 4.975, 12.512], [-1.655, 1.684, 12.514], [-6.168, 17.828, 14.778], [-4.775, 15.419, 14.527], [-3.379, 13.277, 15.113], [-8.64, 17.855, 14.519], [-7.302, 15.478, 14.752], [-5.836, 13.318, 15.04], [-4.653, 11.225, 14.51], [-9.694, 15.471, 14.83], [-5.049, 19.99, 14.849], [-3.801, 17.848, 14.745], [-2.147, 15.396, 14.558], [-7.576, 19.961, 15.018], [-6.31, 19.19, 16.894], [-4.964, 16.972, 16.795], [-3.605, 14.846, 16.839], [-8.799, 19.163, 16.954], [-7.477, 16.996, 16.749], [-6.093, 14.824, 16.866], [-4.67, 12.508, 16.955], [-9.971, 17.038, 16.674], [-8.572, 14.776, 16.899], [-7.172, 12.542, 16.89], [-2.473, 16.988, 16.682], [-7.756, 21.478, 16.88], [-6.517, 20.642, 18.891], [-5.131, 18.425, 18.891], [-3.746, 16.208, 18.891], [-2.36, 13.991, 18.891], [-7.625, 18.425, 18.891], [-6.24, 16.208, 18.891], [-4.854, 13.991, 18.891], [-3.468, 11.774, 18.891], [-8.734, 16.208, 18.891], [-7.348, 13.991, 18.891], [-5.963, 11.774, 18.891], [-4.577, 9.557, 18.891], [-6.332, 17.686, 20.947], [-4.946, 15.469, 20.947], [-3.561, 13.252, 20.947], [-8.826, 17.686, 20.947], [-7.441, 15.469, 20.947], [-6.055, 13.252, 20.947], [-4.669, 11.035, 20.947], [-9.935, 15.469, 20.947], [-5.224, 19.903, 20.947], [-3.838, 17.686, 20.947], [-2.452, 15.469, 20.947], [-7.718, 19.903, 20.947]]}, "run_times": ["search of a film's placings with PET-MAD (96 atoms): 47 s on 16 vCPUs (AMD EPYC).", "r²SCAN+rVV10 relaxation of a slab, 5 runs (48 to 96 atoms): 50 to 502 s each on 16 vCPUs (Intel Xeon)."]}